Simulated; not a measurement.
{"formula": "CuGePS", "space_group": "R3m", "property": "surface energy and work function", "of": {"face": "(0 0 0 1)", "terminations": ["Cu, with S at 0.73 Å beneath it as cut", "P, with Ge at 0.99 Å beneath it as cut"]}, "method": {"name": "r²SCAN on a slab", "program": "dft", "known_error": "In our r²SCAN tests, work functions were 0.2 eV too low on average and up to 0.7 (37 faces of 16 crystals), and five elements' mean surface energies within 21% of measurement; compounds' are untested."}, "notes": ["The surface stress is rough: in our test on one face of a metal, it went from 0.8 to 1.9 N/m with the mesh and the thickness.", "The cut breaks 8.2 Cu–P (2.22 Å) bonds per nm², for the two new faces together.", "The slab's two sides differ, so its energy and stress are their means, and any pair of numbers is in the order of the terminations.", "The slab is bare and stoichiometric. A learned potential (PET-OMat) chose its cut and starting positions, from which r²SCAN relaxed it, with its middle held. A reconstruction may have been missed, and no other thickness was tried.", "The remaining notes are on the crystal's structure and ground state.", "r²SCAN puts Cu's and Ag's filled d levels too high, so such a compound's gap is typically 0.6 to 1.1 eV too narrow, and can close."], "values": {"mean_surface_energy_J_per_m2": 0.54, "work_function_eV": [3.64, 5.27], "mean_tensile_surface_stress_averaged_over_directions_N_per_m": -0.5, "outer_atoms_move_out_from_slab_middle_A": [{"Cu": -0.56}, {"P": 0.01}]}, "structure": {"cell": {"a": 3.747, "c": 18.463}, "sites": [["Cu", "3a", 0, 0, 0], ["Ge", "3a", 0, 0, 0.4928], ["P", "3a", 0, 0, 0.8798], ["S", "3a", 0, 0, 0.3731]], "relaxed_in": "r²SCAN", "starting_structure": "a calculated one, made by putting other elements into a structure from the Materials Project or the Crystallography Open Database and relaxing it with the learned potential PET-OMat", "slab": {"atoms": 12, "thickness_A": 18.5, "surface_cell": {"a": 3.75, "b": 3.75, "gamma": 120.0}}}, "ground_state": {"method": "r²SCAN", "program": "dft", "energy_above_hull_meV_per_atom": 0, "magnetic_order": "none"}, "run_times": {"this_property": ["The learned potential PET-OMat, first guess at the structure, which DFT may not use (4 atoms): 8 s on 4 vCPUs (AMD EPYC).", "The learned potential PET-OMat, screening and relaxations of candidate slabs, 3 runs (at most 112 atoms): from 39 s (1 face) to 95 s (12 faces) on 16 vCPUs (Intel Xeon), summing to 3.2 min.", "r²SCAN relaxation in a fixed cell, 3 runs (cell with vacuum): from 9 s (12 atoms, 100 k-points, 5 steps) to 2.5 min (40 atoms, 30 k-points, 9 steps) on 16 vCPUs (AMD EPYC), summing to 3.4 min.", "r²SCAN relaxation in a fixed cell (20 atoms, 60 k-points, cell with vacuum, 5 steps): 5 s on one H100 GPU.", "r²SCAN single point, 5 runs: from 18 s (12 atoms, 225 k-points, cell with vacuum) to 91 s (20 atoms, 135 k-points, cell with vacuum) on 4 vCPUs, summing to 4.6 min.", "r²SCAN single point, 3 runs: from 43 s (8 atoms, 1,512 k-points) to 2.0 min (40 atoms, 72 k-points, cell with vacuum) on 16 vCPUs (AMD EPYC), summing to 3.7 min.", "Together these used 3.1 vCPU-hours and 5 s of an H100.", "These runs were for 4 cuts of its faces together."]}}